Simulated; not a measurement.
{"formula": "C6H18FeHgN4Sb2Se5", "space_group": "P-1", "property": "Bader charges", "method": {"name": "r²SCAN+rVV10, with Bader's analysis of the density", "program": "our DFT code", "known_error": "In our tests on over 100 crystals, our DFT code's and VASP's mean charges of an element differed by 0.01 e in the median, and by about 0.3 e at most, in perchlorates, where our DFT code's match a calculation with all the electrons."}, "notes": ["Sites are numbered by element in the order of the structure's list, and are given only where an element's atoms differ by 0.05 e or more.", "A Bader charge is not an oxidation state: in a salt it's usually smaller, and in an alloy it also counts how the atoms share the space.", "Our own script averages the atoms' charges, and gives any maximum of the density on a bond between two like atoms of a non-metal or metalloid to those atoms.", "The values leave out spin–orbit coupling.", "The remaining notes are on the crystal's structure and ground state.", "Without a U, the gap in r²SCAN+rVV10 of a compound with moments on an open d shell can be several times too narrow.", "r²SCAN+rVV10 can choose the wrong magnetic order, or give one to a crystal that really has none."], "values": {"mean_charges_e": {"N": -1.16, "H": 0.16, "Hg": 0.38, "Fe": 1.25, "Sb": 0.93, "C": 0.32, "Se": -0.72}, "charges_of_unlike_sites_e": {"N1": -1.19, "N2": -1.16, "N3": -1.12, "N4": -1.17, "H1": 0.03, "H2": 0.41, "H3": 0.42, "H4": 0.03, "H5": 0.42, "H6": 0.02, "H7": 0.04, "H8": 0.05, "H9": 0.03, "H10": 0.03, "H11": 0.4, "H12": 0.02, "H13": 0.02, "H14": 0.05, "H15": 0.03, "H16": 0.4, "H17": 0.03, "H18": 0.41, "Se1": -0.68, "Se2": -0.67, "Se3": -0.79, "Se4": -0.76, "Se5": -0.71}, "mean_basin_volumes_Å3": {"N": 11.9, "H": 5.4, "Hg": 25.5, "Fe": 12.3, "Sb": 27.3, "C": 7.6, "Se": 34.9}}, "structure": {"cell": {"a": 7.475, "b": 10.574, "c": 12.613, "alpha": 69.1, "beta": 79.83, "gamma": 88.03}, "sites": [["N", "2i", 0.0069, 0.2652, 0.2767], ["N", "2i", 0.1735, 0.9574, 0.2362], ["N", "2i", 0.2125, 0.2252, 0.0806], ["N", "2i", 0.4811, 0.2258, 0.2086], ["H", "2i", -0.0053, 0.1133, 0.0711], ["H", "2i", 0.0384, 0.9294, 0.265], ["H", "2i", 0.0522, 0.3514, 0.2845], ["H", "2i", 0.0366, 0.3661, -0.0143], ["H", "2i", 0.0928, 0.777, 0.6532], ["H", "2i", 0.1465, 0.7848, 0.8264], ["H", "2i", 0.1577, 0.612, 0.8403], ["H", "2i", 0.1597, 0.903, 0.0901], ["H", "2i", 0.1637, 0.4263, 0.0651], ["H", "2i", 0.1769, 0.143, 0.9538], ["H", "2i", 0.2451, 0.8774, 0.2789], ["H", "2i", 0.3644, 0.9821, 0.088], ["H", "2i", 0.3637, 0.6463, 0.9522], ["H", "2i", 0.3997, 0.3468, 0.9332], ["H", "2i", 0.4319, 0.4184, 0.0996], ["H", "2i", 0.4312, 0.8512, 0.79], ["H", "2i", 0.4724, 0.1847, 0.0085], ["H", "2i", 0.4805, 0.7287, 0.7394], ["Hg", "2i", 0.1599, 0.3333, 0.72], ["Fe", "2i", 0.219, 0.1321, 0.2748], ["Sb", "2i", 0.2985, 0.5732, 0.3777], ["Sb", "2i", 0.4274, 0.1709, 0.5342], ["C", "2i", 0.0671, 0.6975, 0.8312], ["C", "2i", 0.0884, 0.3384, 0.0672], ["C", "2i", 0.143, 0.1189, 0.0473], ["C", "2i", 0.2165, 0.9832, 0.1112], ["C", "2i", 0.3988, 0.2714, 0.0199], ["C", "2i", 0.495, 0.3269, 0.091], ["Se", "2i", 0.127, 0.3421, 0.4966], ["Se", "2i", 0.164, 0.6143, 0.1924], ["Se", "2i", 0.252, 0.0028, 0.4785], ["Se", "2i", 0.3176, 0.0887, 0.7555], ["Se", "2i", 0.4027, 0.5267, 0.6858]], "relaxed_in": "r²SCAN+rVV10", "starting_structure": "a measured one from the Crystallography Open Database"}, "ground_state": {"method": "r²SCAN+rVV10", "program": "our DFT code", "energy_above_hull_meV_per_atom": 80, "magnetic_order": "antiferromagnetic"}, "run_times": {"this_property": ["Our DFT code, r²SCAN+rVV10 single point with Bader charges (74 atoms, 48 k-points, spin-polarised): 8.9 min on 16 vCPUs (AMD EPYC)."]}}